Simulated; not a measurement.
{"formula": "Sc3Cu2Ga2", "space_group": "Immm", "property": "magnetic moments under pressure", "method": {"name": "r²SCAN, from cells of slightly less and more volume with the shape and atoms relaxed, at 0 K", "program": "dft", "known_error": "In our tests of r²SCAN on three strongly magnetic metals, the net moment's fall with pressure was within 12% of the measured one in two of them, but three times too small in YFe₂, and in 29 crystals whose d ln m/d ln V was 1 or more, another meta-GGA found no magnetic order in half, and typically differed by a factor of two in the rest."}, "caution": "The crystal's structure or ground state is in some doubt; see the notes after the results.", "structure": {"cell": {"a": 3.321, "b": 4.224, "c": 17.661}, "sites": [["Sc", "2a", 0, 0, 0], ["Sc", "4j", 0.5, 0, 0.3082], ["Cu", "4i", 0, 0, 0.433], ["Ga", "4j", 0.5, 0, 0.1417]], "relaxed_in": "r²SCAN", "starting_structure": "a calculated one from the Alexandria database"}, "values": {"log_moment_slope_with_log_volume": -1.7, "hydrostatic_bulk_modulus_GPa": 89.4}, "ground_state": {"method": "r²SCAN", "program": "dft", "energy_above_hull_meV_per_atom": 37, "magnetic_order": "ferromagnetic"}, "notes_on_the_results": {"notes": ["With 2% less and more volume (steps of 0.02 in ln V), and the shape and atoms relaxed, in the same magnetic order, the pressure changes by +1.86 and −1.72 GPa, which is a bulk modulus of 89.4 GPa. Each 1% of volume changes a by 0.54%, b by 0.25% and c by 0.21%.", "The integral of the spin density's size, which is 0.11 μB per atom, changes by +3.50% when squeezed and by −3.31% when stretched, so d ln m/d ln V is −1.70. The net moment changes by +0.021 and −0.017 μB per formula unit.", "The remaining notes are on the crystal's structure and ground state.", "DFT often gives a metal weak moments that the real one lacks, so this one's may not be real."]}, "run_times": {"this_property": ["r²SCAN relaxation in a fixed cell, 6 runs (7 atoms, 675 k-points, spin-polarised): from 25 s (1 step) to 78 s (4 steps) on 16 vCPUs (Intel Xeon), summing to 4.2 min."]}}